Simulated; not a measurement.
{"formula": "Y3Mg3Pd2Al", "space_group": "P-62m", "property": "electric field gradients and quadrupole couplings", "method": {"name": "r²SCAN", "program": "dft", "known_error": "In our tests on 74 crystals, 83 quadrupole couplings of various elements lay typically 10% from the measured ones, and within 25% four times in five, though small ones can be far off."}, "caution": "Some of these results are doubtful; see the notes after them.", "structure": {"cell": {"a": 7.473, "c": 4.159}, "sites": [["Y", "3f", 0.42, 0, 0], ["Mg", "3g", 0.7506, 0, 0.5], ["Pd", "2d", "1/3", "2/3", 0.5], ["Al", "1a", 0, 0, 0]], "relaxed_in": "r²SCAN", "starting_structure": "a calculated one from the Open Quantum Materials Database"}, "values": {"sites": null}, "ground_state": {"method": "r²SCAN", "program": "dft", "energy_above_hull_meV_per_atom": 59, "magnetic_order": "none"}, "notes_on_the_results": {"notes": ["The gradients are for atoms at rest. Vzz is the tensor's principal value of largest size, in 10²¹ V/m², and η its asymmetry. C_Q is the size of eQVzz/h, for ²⁷Al, which has spin 5/2 and Q = +146.6 mb (Stone, IAEA, INDC(NDS)-0833, 2021). None is given as a value, since a gradient at Al didn't settle.", "The gradient at Al didn't settle, since its Vzz of about +0.17 changes by 0.29 on a coarser mesh of k-points.", "Vzz at other sites: Y +3.90, Mg +0.48, Pd +7.28.", "At another element's site that isn't called unsure, a coarser mesh of k-points may change the gradient by up to a quarter, or by 0.04 × 10²¹ V/m² where it is small."]}, "run_times": {"this_property": ["r²SCAN single point with electric field gradients (9 atoms, 2,420 k-points): 16 s on 16 vCPUs (Intel Xeon).", "r²SCAN single point with electric field gradients (9 atoms, 1,215 k-points): 18 s on 4 vCPUs (AMD EPYC).", "Together these used 5.5 vCPU-minutes."]}}